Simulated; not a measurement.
{"formula": "SrFeIrAs2", "space_group": "I-4m2", "property": "magnetic ordering temperature, exchange couplings and magnons", "method": {"name": "r²SCAN linear response, with a classical Monte Carlo", "program": "The DFT code and UppASD 6.0.2"}, "notes": ["The spins are turned slightly, with all the electrons free to relax, and the energy is mapped on E = −Σ J e·e over pairs of unit vectors, so a positive J favours parallel spins.", "The model leaves out anisotropy, which can hold a collinear order against a small gain.", "The Curie–Weiss temperature is much rougher than an ordering temperature, and can have the wrong sign where couplings compete.", "A coupling's neighbours are the number of such pairs that an atom of its first site has, on average.", "The values leave out spin–orbit coupling.", "The remaining notes are on the crystal's structure and ground state.", "r²SCAN puts the magnetic metals Cr, Fe and Co too low in energy beside many of their compounds, so one that has been made can seem unstable, most of all where that element is among its competing phases.", "r²SCAN can give a metal moments that are too large, or that the real one lacks, and can choose the wrong order."], "caution": "Some of these results are doubtful; see the notes after them.", "structure": {"cell": {"a": 4.028, "c": 12.27}, "sites": [["Sr", "2a", 0, 0, 0], ["Fe", "2c", 0, 0.5, 0.25], ["Ir", "2d", 0, 0.5, 0.75], ["As", "4e", 0, 0, 0.3631]], "relaxed_in": "r²SCAN", "starting_structure": "a calculated one from the Open Quantum Materials Database"}, "values": {"neel_temperature_K": null, "mean_field_temperature_K": null, "curie_weiss_temperature_K": -825, "model_keeps_the_order": false, "magnon_bandwidth_meV": null, "mean_spins_with_what_they_induce_μB": {"Fe": 2.9}, "chief_couplings": [{"pair": "Fe–Fe", "distance_Å": 4.03, "neighbours": 4, "spins": "opposed", "J_meV": -43.7}, {"pair": "Fe–Fe", "distance_Å": 5.7, "neighbours": 2, "spins": "parallel", "J_meV": -7.3}, {"pair": "Fe–Fe", "distance_Å": 5.7, "neighbours": 2, "spins": "parallel", "J_meV": -2.9}, {"pair": "Fe–Fe", "distance_Å": 6.76, "neighbours": 4, "spins": "opposed", "J_meV": 2.2}, {"pair": "Fe–Fe", "distance_Å": 6.76, "neighbours": 4, "spins": "parallel", "J_meV": -0.1}, {"pair": "Fe–Fe", "distance_Å": 8.84, "neighbours": 8, "spins": "opposed", "J_meV": -2.1}, {"pair": "Fe–Fe", "distance_Å": 8.84, "neighbours": 8, "spins": "parallel", "J_meV": -0.2}]}, "ground_state": {"method": "r²SCAN", "program": "dft", "energy_above_hull_meV_per_atom": 108, "magnetic_order": "antiferromagnetic"}, "notes_on_the_results": {"notes": ["In this calculation it is a metal.", "All of one atom's couplings add up to: Fe +147 meV. In such a sum each counts as positive where it favours this order. The model fades them out between 12 and 24 Å, and each sum is of the faded ones, though the chief couplings are given whole. Pairs that the crystal's symmetry relates have different couplings in this order, which no Heisenberg model on a rigid lattice would give. The couplings are therefore averaged, and then add up to: Fe +143 meV. In the model, parallel spins lie 178 meV per spin above this order, with the structure held.", "Cooled in UppASD, the model ends in a spiral or canted state, 2.2 meV per spin below this order. That gain is 2.9% of the cooled state's energy. In that state the Fe–Fe pairs at 4.03 Å that are opposed in this order have a mean cosine of −0.90, and the Fe–Fe pairs at 8.84 Å that are parallel in this order have a mean cosine of −0.90. That is for the averaged couplings. With those that were calculated, a small turn lowers this order's energy.", "In a classical Monte Carlo (UppASD) the cooled state orders at 175 K, against 567 K in mean field. Since that state isn't the collinear order that was calculated, neither of its temperatures is given as a value. Couplings from small turns may not hold so far from the calculated order, so they suggest only that turning some spins would lower it.", "The response is on a k-mesh of 648 points, with a smearing of 0.1 eV.", "A metal's distant couplings converge slowly. In our test on 142 metals of up to 16 atoms, by the force theorem, a k-mesh 1.5 times as fine, with the couplings faded out by 36 Å, changed the mean-field temperature by a median 1%. It changed those stiffnesses and magnon speeds that we would give as values by a median 3%, and one in ten by over 14%, and it reversed the order's stability against small turns in 9 of the metals."]}, "run_times": {"this_property": ["r²SCAN single point (10 atoms, 96 k-points, spin-polarised, light settings): 15 s on 4 vCPUs (AMD EPYC).", "r²SCAN single point with exchange couplings (10 atoms, 648 k-points, spin-polarised): 19 min on 16 vCPUs (Intel Xeon).", "UppASD, classical Heisenberg Monte Carlo temperature scan with the model's ground state (2 spins and 614 couplings per cell, supercells of some thousands of spins): 9.1 min on 2 vCPUs (Intel Xeon).", "Together these used 5.3 vCPU-hours."]}}